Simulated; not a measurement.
{"formula": "Ni6AlGe", "space_group": "P4/mmm", "property": "orbital make-up of the electronic states", "method": {"name": "r²SCAN, with Löwdin's projections of the states", "program": "our DFT code", "known_error": "In our tests on 61 crystals, our DFT code and VASP agreed within 0.05 eV on a centre and 1 point on a share nine times in ten, but another choice of orbitals often changes a share by 10 to 60% of itself, and typically moves a centre by 0.1 eV, or by 0.3 for an early metal's d and 0.7 for a metal's p."}, "notes": ["Our DFT code projects the states on free atoms' orbitals, made orthogonal by Löwdin's method, and our own script averages over energy, so counts and shares are approximate.", "A shell's centre is the mean energy of the middle 80% of its filled states, over all its element's atoms, and its marks are the means around their 10% and 90% points. Its count includes its share of the bonds, so a formally empty shell has one too.", "Energies are from the Fermi level, and states are counted down to −12 eV, or −17 for Al 3p, Ge 4s and Ge 4p. A shell may have gaps between its marks, so its centre is a mean and needn't be a level. Weight in a distant band can pull a mark far out, and the centre too.", "Densities of states are of both spins, and are converged to about 5%, except beside narrow peaks and in dips. Those at the Fermi level are averaged over about 0.1 eV, so beside a steep edge they take in its tail.", "The rest of the states lies in shells that aren't named, such as most elements' outer s, or in no orbital, as between the atoms. Most metals' empty p shells aren't projected on, so their neighbours' counts and shares take in part of that weight."], "caution": "The crystal's structure or ground state is in some doubt; see the notes after the results.", "values": {"filled_shells": {"Ni 3d": {"electrons_per_atom": 8.9, "centre_eV": -2.06, "lower_mark_eV": -4.0, "upper_mark_eV": -0.7}, "Al 3p": {"electrons_per_atom": 2.4, "centre_eV": -4.35, "lower_mark_eV": -7.6, "upper_mark_eV": -1.8}, "Ge 4s": {"electrons_per_atom": 1.5, "centre_eV": -9.7, "lower_mark_eV": -11.6, "upper_mark_eV": -2.9}, "Ge 4p": {"electrons_per_atom": 3.0, "centre_eV": -4.97, "lower_mark_eV": -7.4, "upper_mark_eV": -2.2}}, "states_at_the_fermi_level_per_eV_per_atom": 0.66, "mean_states_per_eV_per_atom_in_ranges_from_the_fermi_level": {"−1.5 to 0 eV": 1.91, "−0.3 to 0 eV": 0.54, "0 to 0.3 eV": 0.56, "0 to 1.5 eV": 0.43}, "shares_at_the_fermi_level_percent": {"Ni 3d": 92, "Ge 4p": 2, "Al 3p": 1, "the rest": 5}, "states_at_the_fermi_level_per_eV_per_atom_of_its_element": {"Ni 3d": 0.81, "Al 3p": 0.068, "Ge 4s": 0.014, "Ge 4p": 0.11}}, "structure": {"cell": {"a": 4.991, "c": 3.529}, "sites": [["Ni", "2e", 0, 0.5, 0.5], ["Ni", "4j", 0.2496, 0.2496, 0], ["Al", "1b", 0, 0, 0.5], ["Ge", "1d", 0.5, 0.5, 0.5]], "relaxed_in": "r²SCAN", "starting_structure": "a calculated one from the Alexandria database"}, "ground_state": {"method": "r²SCAN", "program": "our DFT code", "energy_above_hull_meV_per_atom": 2, "magnetic_order": "ferromagnetic"}, "notes_on_the_results": {"notes": ["Within 1.5 eV of the Fermi level the density of states, per eV and atom and averaged over about 0.1 eV, is highest (3.26) at −1.35 eV. It stays above half of that from −1.63 to −0.63 eV, which reaches beyond those 1.5 eV. Within 1.5 eV of the Fermi level it is lowest (0.34) at +0.45 eV.", "The remaining notes are on the crystal's structure and ground state.", "DFT often gives a metal weak moments that the real one lacks, so this one's may not be real."]}, "run_times": {"this_property": ["Our DFT code, r²SCAN single point with density of states (8 atoms, 490 k-points, 3,211-point k-mesh for the density of states, spin-polarised): 24 s on 16 vCPUs (AMD EPYC)."]}}